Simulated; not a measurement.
{"formula": "SrPdCu2Si", "space_group": "Imm2", "property": "plasma frequency and Fermi velocity", "method": {"name": "r²SCAN", "program": "The DFT code and BoltzTraP2 26.3.1", "known_error": "In our tests on 28 metals, its plasma frequencies missed the measured ones by 13% in the median and were mostly too high, most of all in the magnets Fe and FeSn, at 1.7 and 2.6 times the measured."}, "notes": ["BoltzTraP2 interpolated the bands from 363 irreducible k-points. The sums over the Fermi surface are at 300 K, without spin–orbit coupling. The plasma frequency is Drude's, unscreened. All electrons are taken to have one mean free path λ, which isn't calculated. Correlations that make electrons heavier are left out."], "structure": {"cell": {"a": 4.383, "b": 4.351, "c": 9.442}, "sites": [["Sr", "2a", 0, 0, 0], ["Pd", "2b", 0, 0.5, 0.2467], ["Cu", "2a", 0, 0, 0.3898], ["Cu", "2b", 0, 0.5, 0.7432], ["Si", "2a", 0, 0, 0.6414]], "relaxed_in": "r²SCAN", "starting_structure": "a calculated one from the Alexandria database"}, "values": {"plasma_frequency_eV": 4.52, "rms_fermi_velocity_1e5_m_per_s": 5.33, "resistivity_times_mean_free_path_1e-16_ohm_m2": 13.7, "lowest_plasma_frequency_eV": 3.83, "highest_plasma_frequency_eV": 4.98, "resistivity_times_mean_free_path_along_best_axis_1e-16_ohm_m2": 11.4, "resistivity_times_mean_free_path_along_worst_axis_1e-16_ohm_m2": 19.4}, "ground_state": {"method": "r²SCAN", "program": "dft", "energy_above_hull_meV_per_atom": 130, "magnetic_order": "none"}, "notes_on_the_results": {"notes": ["The plasma frequency is 4.98 eV along a, 4.68 along b and 3.83 along c, with a root mean square of 4.52. On their own k-mesh, these sums have 0.50 states per eV and atom at the Fermi level.", "The resistivity times λ is 11.4 × 10⁻¹⁶ Ω m² along a, 12.5 along b and 19.4 along c, with a harmonic mean of 13.7."]}, "run_times": {"this_property": ["r²SCAN single point with band energies, 3 runs (5 atoms, 600 k-points): from 28 s (bands at 152 k-points) to 49 s (bands at 320 k-points) on 4 vCPUs (Intel Xeon), summing to 2.0 min.", "BoltzTraP2, band interpolation and Boltzmann transport, 2 runs (5 atoms, 3 bands): 5 s (152 irreducible k-points) and 5 s (363 irreducible k-points) on 4 vCPUs (AMD EPYC).", "Together these used 8.8 vCPU-minutes."]}}